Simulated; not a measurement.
{"formula": "LaYGaSi", "space_group": "Amm2", "property": "magnetic moments under pressure", "method": {"name": "r²SCAN, from cells of slightly less and more volume with the shape and atoms relaxed, at 0 K", "program": "dft", "known_error": "In our tests of r²SCAN on three strongly magnetic metals, the net moment's fall with pressure was within 12% of the measured one in two of them, but three times too small in YFe₂, and in 29 crystals whose d ln m/d ln V was 1 or more, another meta-GGA found no magnetic order in half, and typically differed by a factor of two in the rest."}, "caution": "The crystal's structure or ground state is in some doubt; see the notes after the results.", "values": {"log_moment_slope_with_log_volume": 2.63, "hydrostatic_bulk_modulus_GPa": 68.7}, "structure": {"cell": {"a": 4.038, "b": 4.435, "c": 11.164}, "sites": [["La", "2a", 0, 0, 0], ["Y", "2b", 0.5, 0, 0.2807], ["Ga", "2b", 0.5, 0, 0.5777], ["Si", "2a", 0, 0, 0.7174]], "relaxed_in": "r²SCAN", "starting_structure": "a calculated one from the Alexandria database"}, "ground_state": {"method": "r²SCAN", "program": "dft", "energy_above_hull_meV_per_atom": 31, "magnetic_order": "ferromagnetic", "kind_of_order_is_decided_in_this_method": false}, "notes_on_the_results": {"notes": ["With 2% less and more volume (steps of 0.02 in ln V), and the shape and atoms relaxed, in the same magnetic order, the pressure changes by +1.43 and −1.32 GPa, which is a bulk modulus of 68.7 GPa. Each 1% of volume changes a by 0.36%, b by 0.31% and c by 0.33%.", "The integral of the spin density's size, which is 0.18 μB per atom, changes by −4.97% when squeezed and by +5.56% when stretched, so d ln m/d ln V is 2.63. The net moment changes by −0.032 and +0.036 μB per formula unit.", "The remaining notes are on the crystal's structure and ground state.", "The magnetic order is undecided, since a rougher run with opposed spins, which are slight within the atomic spheres, ended near or below parallel spins and wasn't followed up. DFT often gives a metal weak moments that the real one lacks, so this one's may not be real."]}, "run_times": {"this_property": ["r²SCAN relaxation in a fixed cell, 6 runs (4 atoms, 2,160 k-points, spin-polarised): from 33 s (1 step) to 62 s (4 steps) on 16 vCPUs (AMD EPYC), summing to 4.5 min."]}}